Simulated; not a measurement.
{"formula": "Mg3(BO3)2", "space_group": "Pnnm", "property": "point defect", "of": {"defect": "Be on B's site"}, "method": {"name": "r²SCAN supercell at one k-point, searched from several starting structures in PBEsol, corrected for its size, and set against HSE06's band edges", "program": "VASP 6.6.1, with our DFT code for the band edges and the permittivity, and pydefect 0.10.1 for the correction", "known_error": "Twenty-four acceptors' levels were 0.26 eV from measured ones on average, and mostly too deep; formation energies were 0.5 eV off for Schottky and Frenkel pairs, nearly all in halides, and a like calculation of neutral oxygen vacancies was 0.8 eV off."}, "notes": ["Charges from +1 to −1 were calculated, in a supercell of 88 atoms whose images lie 10.0 Å apart. There, at one mean-value k-point, away from Γ, VASP relaxed nine defect structures with PBEsol, and then, with r²SCAN, the best at each charge that the defect held. A relaxation stops, often at its first step in the second functional, once it is predicted to gain under 4 meV more in the first or 8 meV in the second, and that gain is counted. One that runs out of steps may have up to 50 meV left. The size correction (after Kumagai and Oba) uses a static permittivity of 7.0 to 7.4 by axis.", "The remaining notes are on the crystal's structure and ground state.", "The gap in r²SCAN is typically 20 to 30% too narrow, by our tests."], "caution": "Some of these results are doubtful; see the notes after them.", "values": {"host_band_gap_eV": 7.27, "stable_charges": [1, 0, -1], "transition_levels": [{"charges": "+1/0", "above_valence_band_eV": 0.55, "below_conduction_band_eV": 6.71}, {"charges": "0/-1", "above_valence_band_eV": 1.61, "below_conduction_band_eV": 5.66}], "formation_energy_with_fermi_level_at_valence_band_top_eV": {"+1": 1.76, "0": 2.31, "-1": 3.92}, "formation_energy_with_fermi_level_in_mid_gap_eV": 0.29, "growth_for_these_energies": {"favours_the_defect": "most", "chemical_potentials_from_elements_at_0_K_eV": {"Be": -4.86, "B": -5.29}, "in_equilibrium_with": ["O₂ gas at 1000 K and 1 bar", "solid MgO from the Materials Project", "solid BeO from the Materials Project"]}, "unpaired_electrons": {"+1": 0, "0": 1, "-1": 0}, "capture_of_a_carrier": {"charge_before": 0, "captures": "electron", "zero_phonon_line_eV": 5.66, "relaxation_energy_eV": 1.51, "mean_phonon_energy_meV": 80, "huang_rhys_factor": 18.9, "classical_barrier_to_nonradiative_capture_eV": 2.84, "emission_peak_if_radiative_eV": 4.15, "emission_width_at_300_K_eV": 0.86}}, "structure": {"cell": {"a": 4.499, "b": 5.39, "c": 8.411}, "sites": [["Mg", "2a", 0, 0, 0], ["Mg", "4f", 0, 0.5, 0.1867], ["B", "4g", 0.4539, 0.2555, 0], ["O", "4g", 0.2508, 0.6793, 0], ["O", "8h", 0.2019, 0.7044, 0.3609]], "relaxed_in": "r²SCAN", "starting_structure": "a measured one from the Crystallography Open Database"}, "ground_state": {"method": "r²SCAN", "program": "our DFT code", "energy_above_hull_meV_per_atom": 0, "magnetic_order": "none"}, "notes_on_the_results": {"notes": ["Aligned by the mean electrostatic potential, HSE06's valence-band top lies 0.90 eV below r²SCAN's, and its conduction-band bottom 0.19 eV above r²SCAN's, whose gap is 6.18 eV with the supercell's settings. Unless it is said below, a deep level stays put while those edges move, so its depth changes by that edge's shift.", "At a charge of −1, it has 3 O at 1.53 to 1.56 Å, where B had 3 O at 1.39 Å. At a charge of 0, with one unpaired electron and 88% of the atoms' spin on two O, it has 3 O at 1.50 to 1.60 Å, where B had 3 O at 1.39 Å, and lies 0.4 Å off the site. At a charge of +1, it has 4 O at 1.47 to 1.69 Å, where B had 3 O at 1.39 Å, and lies 0.6 Å off the site, and two O have formed a bond of 1.54 Å.", "At a charge of 0 the defect can capture an electron from the conduction-band bottom, which frees 5.66 eV. The atoms then move, by 1.7 amu^½ Å in mass-weighted distance, and give 1.51 eV to phonons, so the emission peaks at 4.15 eV. Of that relaxation, 0.46 eV is the correction for the cell's size, mostly for the ions' polarisation beyond it. The motion and its forces are only those within the cell. By the forces that set off that motion, the phonons' mean energy is 80 meV, and so the Huang–Rhys factor is 19. That makes the band 0.82 eV wide at half its height in the cold, and 0.86 eV at 300 K. The two states' parabolas cross 2.8 eV up, which is the classical barrier to capture without light. Any error in HSE06's gap passes into these energies. Stiff modes rule the phonons' mean energy, so the Huang–Rhys factor is a lower bound. The electron is taken from its band's edge, though by this method it first traps itself in this crystal, by perhaps 1.39 eV, which would lower the zero-phonon line by as much. In our tests in GaN, this method's emission peaks were 0.15 to 0.9 eV too low.", "O₂ is taken as no richer than at 1000 K and 1 bar, and all else is at 0 K. With the Fermi level less than 3.34 eV below the conduction-band bottom its energy is below zero, so it would form until it had pushed the Fermi level back.", "The level (+1/0) lies inside r²SCAN's own valence band, and would leave the gap if it moved with that edge to HSE06's. By this method, the last hole at a charge of +1 is bound hardly more deeply, if at all, than one that traps itself in the perfect crystal, which gains 0.85 eV with its self-interaction avoided. So it may belong or pass to the host, and that charge may not be stable. This Be has no valence electron left to give once the defect's charge is −1, so at +1 the further holes are on the host's atoms. Only the nearest neighbours are listed, so longer bonds may be left out. HSE06 often makes so wide a gap too narrow, by a few tenths of an eV or, in the widest, by over 2 eV, so levels may lie further from one edge or both than is given, and one just inside the true gap may be missed. The edges' error also passes into the formation energies of charged states, and of those with a shallow or localised carrier."]}, "run_times": {"this_property": ["Our DFT code, r²SCAN single point (22 atoms, 48 k-points): 7 s on 4 vCPUs (AMD EPYC).", "Our DFT code, HSE06 single point with band energies (22 atoms, 32 k-points, bands at 1 k-point): 38 s on 16 vCPUs (AMD EPYC).", "Our DFT code, r²SCAN single point with band energies (22 atoms, 108 k-points, bands at 4 k-points): 11 s on 4 vCPUs (AMD EPYC).", "Our DFT code, r²SCAN DFPT Γ-point phonons, permittivity and Born charges with their ground state (22 atoms, 48 k-points, further k-points of its own for the field's response): 25 s on 16 vCPUs (AMD EPYC).", "pydefect, finite-size charge corrections, 10 runs: 2 to 3 s each on 4 vCPUs (AMD EPYC), summing to 23 s.", "Its runs, timed or not, include those on the perfect crystal, and any on an element, but not those behind its hull of competing phases."]}}